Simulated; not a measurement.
{"formula": "LaPd8P2", "space_group": "C2/m", "property": "optical response and colour of a metal", "method": {"name": "r²SCAN", "program": "dft", "known_error": "In our tests on 21 metals, its reflectance near 633 nm missed the measured one by 4 percentage points in the median, but by 19 to 28 in copper, TiN and AuAl₂, and in an earlier test by 38 in VN."}, "notes": ["The spectrum is that of independent particles, without local fields or spin–orbit coupling. The free electrons' damping isn't calculated, but taken as 0.1 eV. The transitions between bands are smeared by 0.1 eV, and their lifetimes, which would smooth peaks and dips, are left out.", "A reflectance is a flat surface's at normal incidence, and the colour is that of its mirror reflection in daylight. They and ε are means over polarisations. The film is free-standing and has that mean ε, and the sunlight is AM1.5G. The sphere is far smaller than the wavelength, and a value for a range is a mean over photon energy.", "r²SCAN misplaces the f levels of La, so the transitions from or to them are unreliable.", "The lowest plasmon is taken as the first energy at which ε₁ rises through zero with an ε₂ under 2, or under 5 if that zero is sharp. The strongest peak of energy loss can lie far higher. Over 8 eV ε₁ often grazes zero, so the plasmon can be many eV wide, and another zero could have counted. Its energy hasn't been tested against measurement."], "structure": {"cell": {"a": 11.889, "b": 4.09, "c": 9.321, "beta": 127.86}, "sites": [["La", "2a", 0, 0, 0], ["Pd", "4i", 0.0286, 0, 0.3733], ["Pd", "4i", 0.2616, 0, 0.9046], ["Pd", "4i", 0.321, 0, 0.6496], ["Pd", "4i", 0.34, 0, 0.3589], ["P", "4i", 0.4375, 0, 0.2118]], "relaxed_in": "r²SCAN", "starting_structure": "a guess, made by putting other elements into a known structure and scaling its cell"}, "values": {"unscreened_plasma_energy_of_free_electrons_eV": 3.32, "least_unscreened_plasma_energy_over_polarisations_eV": 2.93, "polarisation_of_plasmon_and_onset": "in the direction in which the crystal conducts best", "lowest_plasmon_eV": 21.56, "interband_onset_eV": null, "reflectance_percent": {"450 nm": 54, "550 nm": 54, "633 nm": 59, "650 nm": 60}, "permittivity_at_633_nm": {"ε1": -5.4, "ε2": 20}, "interband_ε2": {"0.5 eV": 63, "0.75 eV": 48, "1 eV": 42, "1.25 eV": 32, "1.5 eV": 26, "2 eV": 19, "3 eV": 12, "5 eV": 5.7}, "plasmonic_quality_−ε1/ε2_at_633_nm": 0.27, "colour_CIELAB": {"L*": 79, "a*": 4, "b*": 2, "C*": 4}, "sunlight_absorbed_by_an_opaque_piece_percent": 40, "daylight_through_a_10_nm_film_percent": 26, "width_of_hyperbolic_range_eV": 0.0, "absorption_of_a_small_sphere_in_water_um2_per_um3": {"400 to 700 nm": 17, "700 to 1350 nm": 4.9}, "mean_interband_ε2_from_800_to_2500_nm": 41}, "ground_state": {"method": "r²SCAN", "program": "dft", "energy_above_hull_meV_per_atom": 0, "magnetic_order": "none"}, "notes_on_the_results": {"notes": ["The free electrons' plasma energy is 3.32 eV (3.7 nearly perpendicular to the bc plane, 3.3 along b and 2.9 at 8° from c). The plasmon is given for light polarised in the direction in which the crystal conducts best. That polarisation's ε₁ first rises through zero at 5.06 eV, but with an ε₂ of 5.8 that is too damped to count as a plasmon. The lowest zero that is sharp, or has little loss, is the plasmon at 21.56 eV.", "For light polarised in the direction in which the crystal conducts best, the ε₂ of the transitions between bands is already over 1 at 0.3 eV, the lowest energy that is looked at, so no onset is given. A clear window, in which it stays under 1 just above the plasmon, is looked for only where the plasmon lies under 5 eV.", "At 633 nm, depending on the polarisation, the reflectance runs from 58 to 61%, a contrast of 3 points.", "The absorption of a small sphere of it in water has no strong, clear peak between 0.5 and 5 eV, but rises to 73 μm² per μm³ by 5 eV. The sphere's plasmon needs ε₁ near −3.5 and a small ε₂.", "From 6.41 eV to 8 eV, the highest that is looked at, ε₁ is negative for one polarisation and positive for another, and that is the widest of several such stretches. But to count as hyperbolic it has to be larger in size than ε₂ in both, and no such range is 0.05 eV wide. Within that stretch it comes nearest at 7.84 eV, where ε is −0.63 + 3.8i nearly perpendicular to the bc plane and 0.62 + 3.7i along b."]}, "run_times": {"this_property": ["r²SCAN single point with independent-particle optics (11 atoms, 375 k-points, 190 bands, k·p interpolation between the k-points): 80 s on 16 vCPUs (AMD EPYC)."]}}